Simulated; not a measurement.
{"formula": "Pr3Si2S8I", "space_group": "C2/c", "property": "Bader charges", "method": {"name": "r²SCAN, with Bader's analysis of the density", "program": "our DFT code", "known_error": "In our tests on ten compounds of lanthanides with 4f in the core, our DFT code's charge on the lanthanide was 0.03 to 0.08 e higher than VASP's, and no other element's differed by more."}, "notes": ["A Bader charge is not an oxidation state: in a salt it's usually smaller, and in an alloy it also counts how the atoms share the space.", "Our own script averages the atoms' charges, and gives any maximum of the density on a bond between two like atoms of a non-metal or metalloid to those atoms.", "The values leave out spin–orbit coupling.", "The remaining notes are on the crystal's structure and ground state.", "Pr is calculated as trivalent, with its 4f electrons held in the core, so their moment and levels are left out. Its PAW file is pslibrary's, regenerated with an added f projector that was set by agreement with VASP.", "The gap in r²SCAN is usually too narrow, but the 4f levels that are left out, above all Pr's and Tb's, can really lie inside a wide gap, and make the real one narrower still.", "The ground state's values with spin–orbit coupling are our DFT code's without it, plus the changes that VASP finds in r²SCAN, since our DFT code can't add it with our PAW files that hold 4f electrons in the core."], "structure": {"cell": {"a": 16.066, "b": 7.902, "c": 10.925, "beta": 97.8}, "sites": [["Pr", "4e", 0, 0.0963, 0.25], ["Pr", "8f", 0.1981, 0.3778, 0.6818], ["Si", "8f", 0.16, 0.0367, 0.0298], ["S", "8f", 0.0688, 0.1524, 0.5441], ["S", "8f", 0.1455, 0.2435, 0.1471], ["S", "8f", 0.1498, 0.0991, 0.8404], ["S", "8f", 0.2189, 0.4309, 0.4149], ["I", "4e", 0, 0.5129, 0.25]], "relaxed_in": "r²SCAN", "starting_structure": "a measured one from the Crystallography Open Database"}, "values": {"mean_charges_e": {"Pr": 2.02, "Si": 2.73, "S": -1.36, "I": -0.62}, "mean_basin_volumes_Å3": {"Pr": 19.9, "Si": 5.3, "S": 28.3, "I": 46.2}}, "ground_state": {"method": "r²SCAN", "program": "our DFT code", "energy_above_hull_meV_per_atom": 0, "magnetic_order_without_4f_moments": "none"}, "run_times": {"this_property": ["Our DFT code, r²SCAN single point with Bader charges (28 atoms, 64 k-points): 34 s on 16 vCPUs (AMD EPYC)."]}}